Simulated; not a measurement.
{"material": "amorphous SiO₂/largely crystalline HfO₂ with an oxide layer of 50% Ga and 50% Mo", "family": "dipole layers between amorphous silica and largely crystalline hafnia", "design": {"dopant": "Ga", "codopant": "Mo", "share": 50}, "added_cations_1e14_per_cm2": {"Ga": 3.63, "Mo": 3.63}, "method": "Learned potentials made this structure. NEP89 quenched the two films, and PET-MAD relaxed them, and then, with every mass set to 25 u, melted the middle of the stack at 5000 K, held it at 3200 K for 4.5 ps, cooled it to 1400 K in 9 ps and then to 100 K, and relaxed it. r²SCAN at 500 eV (PAW, Γ point, dipole correction) then relaxed it for up to 12 steps, towards 0.12 eV/Å. Atoms tagged 0 stayed where the potentials put them, and those tagged 2 moved as one body. The undoped stacks' and crystalline oxides' values were calculated beforehand in the DFT code, with the same PAW files. A threshold shift is the vacuum step of a blank, which is the same stack with a layer of HfO₂, less this stack's.", "check_against_measurements": "This method missed its check: for six elements, differences between mean shifts were 0.32 V off, where 0.25 was allowed and predicting no change gives 0.44. That supports a large change's direction, and not its size. The other quantities are unchecked. No measured shift was compared for Ga. No measured shift was compared for Mo.", "limits": "There is no silicon channel, gate metal or fixed charge, and the layer was put at the interface by hand. The potentials have no explicit long-range electrostatics. PET-MAD's energies favour large dipoles more than r²SCAN's do, so it probably exaggerates differences between layers. The slab's free faces can set its gap. The melt's height is fixed by an assumed volume for each oxide, which the added thickness mostly repeats.", "note": "This is one small glass. Its step scatters from glass to glass by 0.6 to 1.2 V, depending on the layer, so only the mean of many is a prediction. A state's shares are as the DFT code divides it among the atoms, and another division would give other shares.", "zero_of_the_shifts": "The blank only adds HfO₂ to HfO₂, which should shift nothing, yet its vacuum step lies 0.26 ± 0.05 V from that of the stack with no layer, for an unknown cause. So the zero of these shifts is unsure by about that much, and those from the blank were mostly more negative than the measured ones.", "threshold_shift_of_all_cells_V": {"mean": -0.004, "standard_error": 0.075, "cells": 128, "mean_from_the_stack_with_no_layer": 0.261}, "r2SCAN": {"vacuum_step_hafnia_less_silica_eV": -1.064, "slab_gap_eV": 2.385, "highest_filled_state_shares": {"O": 0.95, "Si": 0.0, "Hf": 0.04, "Mo": 0.0, "Ga": 0.0}, "lowest_empty_state_shares": {"O": 0.36, "Si": 0.0, "Hf": 0.04, "Mo": 0.59, "Ga": 0.01}, "threshold_shift_V": -0.166, "largest_force_left_eV_per_angstrom": 0.078, "dopants": {"Ga": {"effective_coordination_number": 3.96, "oxygen_bond_angstrom": 1.85, "share_of_its_oxygens_on_Si": 0.4, "share_of_its_oxygens_on_Hf": 0.47}, "Mo": {"effective_coordination_number": 4.38, "oxygen_bond_angstrom": 1.821, "share_of_its_oxygens_on_Si": 0.1, "share_of_its_oxygens_on_Hf": 0.7}}, "Si_O_Si_bridges": 40, "oxygens_on_one_Si": 15, "O_O_bonds": 0}, "structure_from_the_learned_potentials": {"cell_angstrom": [10.5, 10.5, 30.0], "elements": "O Si O O Si Si O O O O O Si O Si O Si O O Si O O O O Si Si O Si O Si O Si O O O Si Si O O Si O O O Si O Si O Si Si Si O O O Si Si O O O Si O O O O O O O Si O O O O O O O O O Hf Hf O O O O O O O O Hf O O O O O O O Hf O O O O O O Hf Hf O O O O Hf O Hf Hf O O O Hf Hf O O O O Hf O O O Hf O Hf O O O Hf Hf Hf O Hf O Hf O Hf Hf Hf Hf O O Hf O O O O Mo Ga O O O Ga O Mo O Ga O O Mo O O O O Ga O O O Mo", "tags": "10000011001001100010110110111100101010111001000100110000111000100000101021221112222212211222121221111221111112211112122111212222222222111122111111111111111111111111111111", "positions_angstrom": [[8.361, 9.498, 9.702], [5.124, 1.172, 6.316], [5.323, 3.706, 8.654], [8.865, 1.651, 6.019], [7.66, 2.62, 6.538], [10.136, 1.412, 6.989], [7.107, 8.087, 17.475], [3.905, 0.395, 10.446], [8.237, 4.099, 6.286], [4.528, 6.225, 8.66], [1.639, 9.469, 10.308], [8.641, 9.618, 8.146], [7.549, 8.554, 5.295], [1.259, 1.562, 15.208], [3.996, 4.193, 12.509], [0.167, 6.698, 8.68], [8.772, 8.165, 7.444], [3.753, 8.69, 9.121], [2.915, 9.995, 9.507], [9.89, 0.076, 7.868], [10.125, 4.235, 10.203], [4.881, 1.392, 12.651], [0.75, 8.021, 7.884], [9.656, 7.362, 11.625], [1.072, 9.581, 11.837], [2.434, 0.303, 8.18], [7.234, 8.795, 10.627], [8.149, 8.006, 11.713], [2.782, 3.912, 11.494], [3.222, 4.263, 9.965], [5.025, 7.752, 8.705], [9.002, 6.321, 5.476], [6.094, 1.888, 10.393], [10.246, 2.674, 8.018], [7.742, 7.816, 16.021], [6.013, 2.256, 8.851], [0.332, 8.209, 12.322], [3.163, 4.462, 7.257], [9.688, 2.864, 9.54], [1.516, 4.886, 11.863], [6.277, 9.952, 11.216], [3.552, 1.296, 5.936], [1.809, 5.321, 6.955], [7.46, 6.574, 20.344], [9.44, 5.14, 6.504], [1.423, 5.681, 8.508], [2.34, 0.419, 6.57], [10.435, 4.579, 11.831], [8.935, 7.883, 5.836], [7.305, 10.165, 7.422], [2.267, 2.379, 11.606], [0.601, 10.314, 19.131], [4.047, 4.688, 8.649], [1.264, 8.144, 6.335], [5.156, 1.198, 7.954], [0.493, 4.634, 6.234], [6.256, 7.839, 9.764], [5.301, 0.721, 11.186], [10.384, 0.145, 11.726], [9.471, 5.82, 7.982], [0.996, 1.225, 6.165], [10.416, 8.448, 5.431], [9.59, 5.885, 12.262], [2.024, 6.709, 6.088], [6.22, 2.295, 5.826], [6.49, 9.203, 6.374], [7.465, 2.416, 8.142], [5.609, 8.139, 7.229], [10.12, 7.177, 10.081], [2.268, 9.375, 6.048], [8.997, 1.879, 10.501], [5.518, 10.246, 5.639], [4.384, 5.04, 24.655], [3.111, 9.905, 18.788], [6.869, 10.289, 22.888], [8.344, 3.289, 24.275], [9.483, 6.833, 20.47], [5.406, 6.595, 19.066], [6.684, 1.866, 17.409], [1.619, 3.286, 22.889], [4.387, 8.538, 24.652], [6.866, 3.29, 22.892], [9.591, 3.298, 22.687], [4.387, 1.539, 24.652], [1.211, 0.914, 16.67], [5.754, 5.04, 23.182], [4.344, 10.291, 22.695], [1.394, 3.264, 19.048], [2.299, 9.998, 12.776], [1.619, 6.786, 22.891], [1.944, 1.534, 24.702], [9.639, 1.541, 24.641], [7.782, 3.671, 20.077], [0.505, 5.036, 23.174], [5.332, 3.46, 15.273], [7.198, 8.54, 24.703], [1.944, 5.034, 24.704], [0.336, 8.486, 21.07], [9.328, 7.6, 16.171], [8.555, 1.297, 19.921], [9.742, 10.358, 20.569], [0.509, 8.535, 23.172], [4.34, 6.791, 22.697], [0.004, 5.049, 20.938], [5.473, 8.457, 21.043], [8.379, 2.673, 15.472], [6.729, 1.752, 19.306], [0.274, 1.651, 21.084], [7.055, 4.653, 15.224], [0.509, 1.535, 23.171], [7.2, 1.538, 24.702], [5.539, 1.57, 21.07], [2.984, 4.86, 20.372], [6.688, 8.364, 19.36], [4.168, 3.222, 20.665], [1.944, 8.537, 24.703], [8.446, 8.845, 20.156], [6.868, 6.789, 22.893], [1.622, 10.287, 22.886], [9.391, 1.474, 12.679], [7.627, 9.262, 15.237], [6.784, 4.9, 17.525], [9.637, 5.041, 24.648], [9.868, 3.23, 20.237], [9.639, 8.538, 24.643], [8.345, 6.787, 24.276], [4.339, 3.294, 22.697], [9.592, 6.79, 22.687], [7.197, 5.039, 24.705], [3.09, 3.285, 24.281], [8.345, 10.288, 24.273], [5.756, 1.538, 23.181], [9.595, 10.29, 22.687], [3.091, 10.285, 24.278], [8.869, 5.544, 18.824], [2.15, 1.21, 18.414], [5.913, 10.285, 19.269], [4.092, 6.681, 20.588], [3.091, 6.785, 24.281], [5.757, 8.54, 23.18], [4.259, 10.24, 20.521], [3.715, 1.894, 17.562], [9.58, 2.946, 18.071], [1.652, 8.57, 19.414], [5.482, 3.501, 19.194], [3.408, 4.549, 17.48], [5.502, 9.11, 13.51], [9.041, 5.041, 16.04], [2.149, 4.934, 18.494], [5.128, 2.082, 16.498], [0.042, 7.441, 18.826], [3.027, 8.486, 20.874], [6.894, 4.121, 13.369], [2.895, 1.192, 12.834], [0.789, 5.298, 17.357], [6.448, 10.253, 14.286], [0.072, 1.072, 14.239], [9.791, 6.436, 17.44], [5.33, 0.594, 15.357], [7.55, 0.806, 13.258], [9.667, 3.4, 16.374], [0.756, 3.159, 15.576], [2.602, 6.768, 18.948], [3.114, 1.505, 20.351], [9.944, 3.363, 12.724], [5.272, 3.29, 13.356], [2.709, 1.73, 14.551], [6.97, 6.623, 15.228], [5.464, 5.052, 21.099], [6.813, 5.089, 19.262]]}, "structure_after_r2SCAN": {"cell_angstrom": [10.5, 10.5, 30.0], "elements": "O Si O O Si Si O O O O O Si O Si O Si O O Si O O O O Si Si O Si O Si O Si O O O Si Si O O Si O O O Si O Si O Si Si Si O O O Si Si O O O Si O O O O O O O Si O O O O O O O O O Hf Hf O O O O O O O O Hf O O O O O O O Hf O O O O O O Hf Hf O O O O Hf O Hf Hf O O O Hf Hf O O O O Hf O O O Hf O Hf O O O Hf Hf Hf O Hf O Hf O Hf Hf Hf Hf O O Hf O O O O Mo Ga O O O Ga O Mo O Ga O O Mo O O O O Ga O O O Mo", "tags": "10000011001001100010110110111100101010111001000100110000111000100000101021221112222212211222121221111221111112211112122111212222222222111122111111111111111111111111111111", "positions_angstrom": [[8.358, 9.498, 9.702], [5.124, 1.172, 6.316], [5.323, 3.706, 8.654], [8.865, 1.651, 6.019], [7.66, 2.62, 6.538], [10.136, 1.412, 6.989], [6.924, 8.047, 17.594], [3.9, 0.381, 10.454], [8.237, 4.099, 6.286], [4.528, 6.225, 8.66], [1.624, 9.496, 10.319], [8.641, 9.618, 8.146], [7.549, 8.554, 5.295], [1.148, 1.512, 15.278], [4.03, 4.143, 12.518], [0.167, 6.698, 8.68], [8.772, 8.165, 7.444], [3.753, 8.69, 9.121], [2.908, 9.991, 9.51], [9.89, 0.076, 7.868], [10.204, 4.202, 10.225], [4.852, 1.356, 12.679], [0.75, 8.021, 7.884], [9.656, 7.338, 11.622], [1.05, 9.573, 11.848], [2.434, 0.303, 8.18], [7.236, 8.796, 10.632], [8.149, 7.988, 11.708], [2.806, 3.897, 11.507], [3.227, 4.274, 9.977], [5.025, 7.752, 8.705], [9.002, 6.321, 5.476], [6.071, 1.882, 10.397], [10.246, 2.674, 8.018], [7.591, 7.768, 16.157], [6.013, 2.256, 8.851], [0.337, 8.182, 12.314], [3.163, 4.462, 7.257], [9.745, 2.84, 9.564], [1.546, 4.864, 11.918], [6.289, 9.96, 11.233], [3.552, 1.296, 5.936], [1.809, 5.321, 6.955], [7.285, 6.497, 20.505], [9.44, 5.14, 6.504], [1.423, 5.681, 8.508], [2.34, 0.419, 6.57], [10.467, 4.549, 11.86], [8.935, 7.883, 5.836], [7.305, 10.165, 7.422], [2.278, 2.365, 11.604], [0.454, 10.228, 19.259], [4.047, 4.688, 8.649], [1.264, 8.144, 6.335], [5.156, 1.198, 7.954], [0.493, 4.634, 6.234], [6.249, 7.849, 9.769], [5.286, 0.715, 11.202], [10.341, 0.119, 11.78], [9.471, 5.82, 7.982], [0.996, 1.225, 6.165], [10.416, 8.448, 5.431], [9.607, 5.858, 12.252], [2.024, 6.709, 6.088], [6.22, 2.295, 5.826], [6.49, 9.203, 6.374], [7.465, 2.416, 8.142], [5.609, 8.139, 7.229], [10.111, 7.169, 10.077], [2.268, 9.375, 6.048], [8.994, 1.874, 10.502], [5.518, 10.246, 5.639], [4.198, 4.95, 24.799], [2.962, 9.796, 18.914], [6.683, 10.199, 23.031], [8.158, 3.199, 24.418], [9.306, 6.752, 20.62], [5.256, 6.515, 19.202], [6.539, 1.786, 17.531], [1.433, 3.196, 23.032], [4.2, 8.448, 24.795], [6.68, 3.2, 23.035], [9.405, 3.208, 22.831], [4.201, 1.449, 24.796], [1.118, 0.818, 16.725], [5.568, 4.95, 23.326], [4.158, 10.201, 22.838], [1.273, 3.149, 19.189], [2.268, 9.995, 12.798], [1.433, 6.696, 23.034], [1.758, 1.444, 24.846], [9.453, 1.451, 24.784], [7.629, 3.575, 20.21], [0.319, 4.946, 23.317], [5.218, 3.387, 15.361], [7.012, 8.45, 24.846], [1.757, 4.944, 24.847], [0.168, 8.402, 21.209], [9.173, 7.558, 16.344], [8.399, 1.199, 20.039], [9.588, 10.271, 20.696], [0.322, 8.445, 23.315], [4.154, 6.701, 22.84], [-0.169, 4.954, 21.066], [5.304, 8.365, 21.174], [8.288, 2.614, 15.642], [6.573, 1.66, 19.43], [0.103, 1.558, 21.228], [6.945, 4.599, 15.386], [0.323, 1.445, 23.314], [7.013, 1.448, 24.845], [5.38, 1.486, 21.21], [2.834, 4.762, 20.525], [6.526, 8.285, 19.493], [4.025, 3.13, 20.803], [1.758, 8.447, 24.846], [8.289, 8.756, 20.276], [6.682, 6.699, 23.036], [1.435, 10.197, 23.029], [9.34, 1.456, 12.709], [7.486, 9.196, 15.33], [6.591, 4.838, 17.65], [9.451, 4.952, 24.791], [9.695, 3.129, 20.386], [9.453, 8.448, 24.786], [8.159, 6.697, 24.419], [4.153, 3.204, 22.84], [9.405, 6.7, 22.83], [7.011, 4.949, 24.849], [2.903, 3.195, 24.424], [8.159, 10.198, 24.416], [5.57, 1.448, 23.324], [9.408, 10.2, 22.83], [2.905, 10.195, 24.422], [8.665, 5.465, 18.963], [2.019, 1.092, 18.503], [5.745, 10.201, 19.417], [3.938, 6.595, 20.724], [2.905, 6.695, 24.424], [5.571, 8.45, 23.324], [4.092, 10.153, 20.656], [3.588, 1.774, 17.649], [9.47, 2.852, 18.216], [1.496, 8.473, 19.559], [5.343, 3.408, 19.331], [3.242, 4.43, 17.664], [5.444, 9.088, 13.502], [8.891, 5.0, 16.196], [1.978, 4.826, 18.668], [4.999, 2.005, 16.586], [-0.12, 7.332, 18.98], [2.857, 8.408, 21.026], [6.868, 4.062, 13.524], [2.85, 1.192, 12.876], [0.604, 5.182, 17.518], [6.374, 10.211, 14.331], [-0.038, 1.041, 14.296], [9.634, 6.356, 17.58], [5.246, 0.557, 15.385], [7.512, 0.77, 13.339], [9.569, 3.365, 16.532], [0.641, 3.089, 15.708], [2.448, 6.67, 19.106], [2.971, 1.418, 20.446], [9.956, 3.331, 12.743], [5.246, 3.236, 13.442], [2.585, 1.716, 14.591], [6.838, 6.566, 15.36], [5.311, 4.964, 21.233], [6.671, 5.008, 19.389]]}, "run_times": ["melt and quench of 2 cells with the learned potential PET-MAD, 64 runs (170 atoms): 2,516 to 6,238 s each on 4 vCPUs (AMD EPYC, Intel Xeon).", "r²SCAN relaxation, 128 runs (170 atoms): 104 to 777 s each on 16 vCPUs (AMD EPYC, Intel Xeon).", "HSE06 single point, 4 runs (170 atoms): 717 to 987 s each on 16 vCPUs (AMD EPYC, Intel Xeon)."]}